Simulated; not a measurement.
{"formula": "NiPt2Zn8", "space_group": "Immm", "property": "Bader charges", "method": {"name": "r²SCAN, with Bader's analysis of the density", "program": "our DFT code", "known_error": "In our tests on over 100 crystals, our DFT code's and VASP's mean charges of an element differed by 0.01 e in the median, and by about 0.3 e at most, in perchlorates, where our DFT code's match a calculation with all the electrons."}, "notes": ["Sites are numbered by element in the order of the structure's list, and are given only where an element's atoms differ by 0.05 e or more.", "A Bader charge is not an oxidation state: in a salt it's usually smaller, and in an alloy it also counts how the atoms share the space.", "Our own script averages the atoms' charges, and gives any maximum of the density on a bond between two like atoms of a non-metal or metalloid to those atoms.", "Electrons between the atoms, as in an electride, count as an atom's unless the density has a maximum there.", "The values leave out spin–orbit coupling."], "structure": {"cell": {"a": 4.051, "b": 6.718, "c": 11.36}, "sites": [["Ni", "2a", 0, 0, 0], ["Pt", "4i", 0, 0, 0.297], ["Zn", "4h", 0, 0.1975, 0.5], ["Zn", "4j", 0.5, 0, 0.1439], ["Zn", "8l", 0, 0.2838, 0.142]], "relaxed_in": "r²SCAN", "starting_structure": "a calculated one from the Alexandria database"}, "values": {"mean_charges_e": {"Ni": -0.34, "Pt": -1.14, "Zn": 0.33}, "charges_of_unlike_sites_e": {"Zn1": 0.24, "Zn2": 0.35, "Zn3": 0.36}, "mean_basin_volumes_Å3": {"Ni": 13.4, "Pt": 20.6, "Zn": 12.5}}, "ground_state": {"method": "r²SCAN", "program": "our DFT code", "energy_above_hull_meV_per_atom": 38, "magnetic_order": "none"}, "run_times": {"this_property": ["Our DFT code, r²SCAN single point with Bader charges (11 atoms, 576 k-points): 47 s on 4 vCPUs (AMD EPYC)."]}}